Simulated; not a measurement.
{"formula": "Y6AsTe3Se2", "space_group": "C2/m", "property": "orbital make-up of the electronic states", "method": {"name": "r²SCAN+rVV10, with Löwdin's projections of the states", "program": "our DFT code", "known_error": "In our tests on 61 crystals, our DFT code and VASP agreed within 0.05 eV on a centre and 1 point on a share nine times in ten, but another choice of orbitals often changes a share by 10 to 60% of itself, and typically moves a centre by 0.1 eV, or by 0.3 for an early metal's d and 0.7 for a metal's p."}, "notes": ["Our DFT code projects the states on free atoms' orbitals, made orthogonal by Löwdin's method, and our own script averages over energy, so counts and shares are approximate.", "A shell's centre is the mean energy of the middle 80% of its filled states, over all its element's atoms, and its marks are the means around their 10% and 90% points. Its count includes its share of the bonds, so a formally empty shell has one too.", "Energies are from the Fermi level, and states are counted down to −17 eV. A shell may have gaps between its marks, so its centre is a mean and needn't be a level. Weight in a distant band can pull a mark far out, and the centre too.", "Densities of states are of both spins, and are converged to about 5%, except beside narrow peaks and in dips. Those at the Fermi level are averaged over about 0.1 eV, so beside a steep edge they take in its tail.", "The rest of the states lies in shells that aren't named, such as most elements' outer s, or in no orbital, as between the atoms. Most metals' empty p shells aren't projected on, so their neighbours' counts and shares take in part of that weight.", "The d shell of Y is wide enough to take in part of the neighbours' states, so its weight in the filled states and at the Fermi level can be too high.", "These states are calculated without spin–orbit coupling, which would split Se 4p and Te 5p."], "structure": {"cell": {"a": 7.238, "b": 12.52, "c": 7.405, "beta": 109}, "sites": [["Y", "4i", 0.2551, 0, 0.7839], ["Y", "8j", 0.2355, 0.1638, 0.2151], ["As", "2a", 0, 0, 0], ["Te", "2d", 0, 0.5, 0.5], ["Te", "4h", 0, 0.1684, 0.5], ["Se", "4g", 0, 0.3337, 0]], "relaxed_in": "r²SCAN+rVV10", "starting_structure": "a calculated one from the Alexandria database"}, "values": {"filled_shells": {"Y 4d": {"electrons_per_atom": 2.2, "centre_eV": null, "lower_mark_eV": null, "upper_mark_eV": -0.3}, "As 4s": {"electrons_per_atom": 1.5, "centre_eV": -11.7, "lower_mark_eV": -11.8, "upper_mark_eV": -11.4}, "As 4p": {"electrons_per_atom": 3.9, "centre_eV": -3.63, "lower_mark_eV": -4.9, "upper_mark_eV": -3.0}, "Te 5s": {"electrons_per_atom": 1.6, "centre_eV": -12.64, "lower_mark_eV": -13.0, "upper_mark_eV": -12.2}, "Te 5p": {"electrons_per_atom": 4.6, "centre_eV": -4.24, "lower_mark_eV": -5.7, "upper_mark_eV": -3.0}, "Se 4p": {"electrons_per_atom": 4.6, "centre_eV": -5.32, "lower_mark_eV": -6.1, "upper_mark_eV": -4.1}}, "states_at_the_fermi_level_per_eV_per_atom": 0.36, "mean_states_per_eV_per_atom_in_ranges_from_the_fermi_level": {"−1.5 to 0 eV": 0.27, "−0.3 to 0 eV": 0.37, "0 to 0.3 eV": 0.35, "0 to 1.5 eV": 0.63}, "shares_at_the_fermi_level_percent": {"Y 4d": 85, "Te 5p": 5, "Se 4p": 2, "As 4p": 1, "the rest": 7}, "states_at_the_fermi_level_per_eV_per_atom_of_its_element": {"Y 4d": 0.61, "As 4s": 0.005, "As 4p": 0.049, "Te 5s": 0.005, "Te 5p": 0.073, "Se 4p": 0.042}}, "ground_state": {"method": "r²SCAN+rVV10", "program": "our DFT code", "energy_above_hull_meV_per_atom": 23, "magnetic_order": "none"}, "notes_on_the_results": {"notes": ["Part of Y 4d lies far down, among the s bands, which pull its lower mark down to −9.5 eV, and can pull its centre too, which comes out at −3.46 eV, so neither is given as a value.", "Within 1.5 eV of the Fermi level the density of states, per eV and atom and averaged over about 0.1 eV, is highest (1.03) at the upper end of that range. Within 1.5 eV of the Fermi level it is lowest (0.074) at the lower end of that range."]}, "run_times": {"this_property": ["Our DFT code, r²SCAN+rVV10 single point with density of states (12 atoms, 180 k-points, 1,210-point k-mesh for the density of states): 67 s on 16 vCPUs (AMD EPYC)."]}}